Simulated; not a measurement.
{"title": "Selective deposition: binding and first reactions of HfCp₂Cl₂ [dichlorobis(cyclopentadienyl)hafnium] on Cu₂O(100) with 5.6 bridging OH per nm² (a model of copper's native oxide)", "notation": "A star marks what is bound to the surface. Cp is cyclopentadienyl.", "series": [{"series": "Selective deposition: HfCp₂Cl₂ [dichlorobis(cyclopentadienyl)hafnium] on each surface", "what_changes": "the surface"}, {"series": "Selective deposition: each precursor on Cu₂O(100) with 5.6 bridging OH per nm² (a model of copper's native oxide)", "what_changes": "the precursor"}], "method": {"slab": "The slab was cut from the bulk crystal, with 4 planes of Cu, and an H on each outer O of both sides, so that every Cu is Cu(I) with two bonds. The whole slab was relaxed, and its lower half then held. Three anneals of 1.5 ps from 550 K in r²SCAN+rVV10 found no lower form. For this record DFT relaxed all but the 56 held atoms of the slab's 120 (Cu₆₄H₁₆O₄₀), in a periodic cell of 11.96 by 11.96 Å at 90° (1.43 nm²) that is 30 Å high.", "dft": "Plane-wave PAW DFT, with a cutoff of 540 eV (around which the plane waves fade out), the Γ point alone, Gaussian smearing of 0.01 eV and a dipole correction. Each gas is one molecule in a box, at the same cutoff. Structures were converged on r²SCAN+rVV10's own forces, to 0.03 eV/Å unless a doubt says otherwise, by our optimiser, in which a learned potential only chooses the next point. Each energy is then a single point with a search for lower electronic states, magnetic ones included. The values in HSE06-D3(BJ), optB88-vdW and rev-vdW-DF2 are such single points on r²SCAN+rVV10's structures, and not those methods' own minima or saddles. ωB97M-V was run only where r²SCAN+rVV10 gives the slab a gap of over 1.2 eV in all the states concerned.", "search_for_poses": "Poses of the whole molecule were proposed by the learned potential PET-MAD-S 1.6.0 and another learned potential, from 240 starts and by brief heating. DFT relaxed 7 of the lowest. The bound state is the lowest that stayed whole, of those and of the reactions' own starts, and a lower one may exist.", "search_for_reactions": "The sorts of reaction were chosen by rule, from the molecule's groups and the face's sites. Each was searched with the potential PET-MAD (PET-MAD-S 1.6, learned from r²SCAN without spin), with D3(BJ) added, from many docked starts at a few sites of each kind and from the lowest poses, by climbing from half-made bonds and by driving them. A second search with a learned potential proposed further paths. DFT followed the likeliest paths of the likeliest sorts, going by their tops and by how firmly their products are held. A product is its own path's, and a lower one may lie at another site. A saddle has a negative curvature in DFT, and was followed down on both sides. No barrier was searched for between the gas, the bound state and a path's own start. A lower path, or another reaction altogether, may exist.", "warnings": "The optimiser's points go through the program's interface for dynamics, which can warn of a trajectory's energy whenever the search jumps to an unrelated structure. A real change of electronic state at a given structure shows against its single point, and is then listed as a doubt.", "states": "All of these are r²SCAN+rVV10's, unless a key names another method. An atom's number is its place in the cell, and a bonded neighbour is any atom within about 1.3 times the sum of the covalent radii, which at a saddle can be a mere contact. Energies count from the surface before the step, with any arriving gas far away. An imaginary wavenumber is from DFT's curvature along a direction that the optimiser's model gave, so its size is a lower limit. A slab's gap and edges are those of the whole thin slab at its k-points, surface states and underside included, so they aren't the material's own. Where a molecule has no bound empty level, its LUMO is a state of its box. The dipole is the whole cell's, and is positive where its positive end is on top. Lists of vibrations hold the other atoms still, and so can give a smaller imaginary one. Positions are those of the molecule and the atoms that hold it, with the vacuum along +z."}, "known_errors": ["This method's transition states missed our check against measurements: r²SCAN+rVV10 put 18 of 19, mostly of small molecules on silicon and metals, lower against the gas than experiments do, and was off by 0.38 eV on average (76% of their mean size, or 3.7 decades in a rate at 250 °C), and rev-vdW-DF2 by 0.30 eV (59%). A second check judged r²SCAN+rVV10's mean errors by pass marks that we fixed beforehand. Its measurements are mostly of small molecules, and its desorptions mostly of weakly bound ones, near 200 K. The 55 free-energy barriers to desorption from metals were 22% off, mostly too high, which passes, but is no better than guessing one value for all (rev-vdW-DF2 was 30% off, mostly too low, and misses). Without Au and Ag r²SCAN+rVV10's error is 32%, which would miss. The 31 on bare oxides and graphite were 18% off, which passes (rev-vdW-DF2 was 29% off, and misses). The 20 prefactors of desorption were 1.5 decades off, mostly too high, which only just passes, but is no better than guessing one value for all. The 16 free-energy barriers to a first reaction on metals were 26% off, mostly too low, which misses (rev-vdW-DF2 was 26% off, mostly too low, and misses). The 14 free-energy barriers to a layer's decomposition on metals were 51% off, mostly too high, which misses, and is no better than guessing one value for all (rev-vdW-DF2 was 50% off, and misses). The worst was four times too high, in a perfect layer that left its fragments no free site, and 3 more layers gave no value. The 10 chances that a precursor reacts at a collision were 4.2 decades off, too high in 8, which misses, and is no better than guessing one value for all (rev-vdW-DF2 was 4.0 decades off, too high in 8, and misses). About half of those references are our estimates from the dose that saturates a face, whereas the calculation is for its best site. The 12 chances that H₂ or CH₄ reacts at a collision with a metal were 1.6 decades off, too high in 12, which passes (rev-vdW-DF2 was 1.0 decades off, too high in 10, and passes). The 43 full layers' densities were 27% off, which misses. On metals the outcome was right for 42 of 43 molecules that react on heating, and 18 of 27 that leave whole, which misses. Another 5 of its slowest cases hadn't ended. No rate was checked for a precursor of Mo, Ru or Hf, on a native oxide, or for any precursor on a layer.", "In r²SCAN+rVV10, 39 bound states moved by 0.02 eV on average (1% of the binding), and by 0.2 eV at most. The tops of 34 fastest reactions moved by 0.11 eV (11% of the barrier): four were lower by 0.1 to 0.5 eV, and three were higher, the worst by 0.8 and 1.2 eV. Once a slower reaction's top fell by 0.5 eV, which made it the fastest. Both searches share their potentials and their rules for sites, so they can miss the same path.", "Outside the rates, energies are electronic ones, extrapolated to no smearing, with no zero-point, thermal or entropy terms and no spin–orbit coupling. They hold for this slab and coverage, and the slab's size wasn't varied for this case.", "The face is one ideal slab, without steps, defects or impurities other than any that its description names, and it carries one such molecule in each cell.", "These are calculated steps on ideal slabs, and no forecast of whether or where a film grows, even where the methods agree. A rule that we built on such steps called 22 of 50 published cases of selective deposition rightly (44%), where always saying “no selectivity” gets 25."], "doubts": ["A real native oxide is disordered, can have Cu(II) at its top, and has the metal beneath it. This slab has none of those, and no Cu that lacks a bond."], "binding": {"value": {"quantity": "adsorption energy, which is negative where it binds. With its sign turned it's the barrier to desorption, if none lies in the way of adsorption", "eV": {"r²SCAN+rVV10": -1.28, "HSE06-D3(BJ)": -1.45, "optB88-vdW": -1.19, "rev-vdW-DF2": -0.94}, "agreement": "The slab's 4 methods with dispersion agree on the sign, and span 0.51 eV, or 40% of r²SCAN+rVV10's value."}, "relaxed_poses_above_the_lowest_in_r²SCAN+rVV10_eV": "0.00, 0.10, 0.10, 0.14, 0.27, 0.31, 0.31. These are the relaxations' own energies, before any search for a lower magnetic state.", "held_by": "1 bond between its Hf and the face's O and 4 hydrogen bonds between its Cl and the face's H", "shortest_distances_Å": {"its Hf to the face's O": 2.24, "its Cl to the face's H": 2.28}, "its_most_stretched_bond": "Hf–Cl, by 10%", "states": {"the surface alone": {"bonded_neighbours_Å": {"O99": "H115 0.97, Cu83 1.85, Cu91 1.85", "H115": "O99 0.97"}, "bader_charges_e": {"O99": -1.16, "H115": 0.57}, "gap_eV": {"r²SCAN+rVV10": 1.15, "HSE06-D3(BJ)": 2.39}, "band_edges_from_the_vacuum_eV": {"r²SCAN+rVV10": {"highest_filled": -4.16, "lowest_empty": -3.0}, "HSE06-D3(BJ)": {"highest_filled": -4.9, "lowest_empty": -2.51}}, "dipole_e_Å": 0.01}, "the free molecule": {"bonded_neighbours_Å": {"Hf121": "Cl143 2.40, Cl142 2.40, 10 C at 2.48 to 2.53"}, "bader_charges_e": {"Hf121": 2.25}, "homo_lumo_gap_eV": {"r²SCAN+rVV10": 3.87, "HSE06-D3(BJ)": 4.66}}, "the bound molecule": {"bonded_neighbours_Å": {"O99": "H115 0.98, Cu83 1.94, Cu91 1.94, Hf121 2.24", "H115": "O99 0.98", "Hf121": "O99 2.24, 10 C at 2.46 to 2.59, Cl143 2.64, Cl142 2.64"}, "bader_charges_e": {"O99": -1.23, "H115": 0.57, "Hf121": 2.29, "sum over the atoms from the gas": 0.0}, "gap_eV": {"r²SCAN+rVV10": 1.13, "HSE06-D3(BJ)": 2.36}, "dipole_e_Å": 0.35}}, "vibrations": {"method": "r²SCAN+rVV10, harmonic, with imaginary wavenumbers written as negative", "moving_atoms": "C10H11Cl2HfO", "zero_point_energy_less_the_reactants_eV": 0.02, "wavenumbers_per_cm": [3524, 3259, 3256, 3248, 3241, 3233, 3222, 3220, 3214, 3203, 3167, 1482, 1469, 1467, 1466, 1400, 1399, 1396, 1391, 1292, 1283, 1156, 1151, 1095, 1093, 1089, 1078, 1048, 1040, 1034, 1030, 964, 957, 941, 938, 923, 871, 861, 860, 859, 857, 849, 846, 844, 833, 829, 624, 624, 619, 616, 551, 457, 442, 314, 302, 296, 279, 267, 260, 240, 195, 190, 186, 182, 166, 164, 140, 94, 83, 82, 73, 66, 41, 34, 28]}, "positions_Å": "Cu83 2.92 13.33 13.82; Cu91 2.94 10.58 13.81; O99 2.49 11.96 15.11; H115 1.52 11.95 15.02; Hf121 2.81 11.96 17.32; C122 4.60 10.82 18.66; C123 5.23 11.25 17.46; C124 5.23 12.66 17.45; C125 4.61 13.10 18.65; C126 4.26 11.96 19.41; H127 4.43 9.79 18.95; H128 5.62 10.61 16.69; H129 5.63 13.29 16.67; H130 4.44 14.13 18.93; H131 3.78 11.97 20.37; C132 0.62 10.82 17.98; C133 1.30 11.26 19.13; C134 1.30 12.68 19.12; C135 0.62 13.10 17.96; C136 0.22 11.95 17.24; H137 0.45 9.79 17.69; H138 1.71 10.62 19.90; H139 1.71 13.33 19.87; H140 0.44 14.12 17.66; H141 -0.35 11.94 16.32; Cl142 2.89 14.47 16.51; Cl143 2.89 9.44 16.51"}, "reactions": [{"sort": "exchange of its Cl with the face's O–H", "equation": "O–H* + HfCp₂Cl₂ → O–Hf(C₅H₅)₂Cl* + HCl", "reacting_bonds": {"where_the_path's_search_began": "at an OH bonded to two Cu, with that group's own hydrogen", "bonds_to_form": ["H115–Cl142", "Hf121–O99"], "bonds_to_break": ["O99–H115"], "bonds_free_to_break_or_stay": ["Hf121–Cl142"]}, "outcome": "Two saddles were found on the path. The product has a lower form, which a learned potential found and DFT relaxed, and the way to it wasn't calculated.", "values": [{"quantity": "barrier, from the bound molecule to the highest saddle", "eV": {"r²SCAN+rVV10": 0.63, "HSE06-D3(BJ)": 0.75, "optB88-vdW": 0.62, "rev-vdW-DF2": 0.62}, "agreement": "The slab's 4 methods with dispersion span 0.13 eV, or 21% of r²SCAN+rVV10's value."}, {"quantity": "energy of the highest saddle, from the reactants apart", "eV": {"r²SCAN+rVV10": -0.64, "HSE06-D3(BJ)": -0.7, "optB88-vdW": -0.57, "rev-vdW-DF2": -0.32}, "agreement": "The slab's 4 methods with dispersion agree on the sign, and span 0.38 eV, or 59% of r²SCAN+rVV10's value."}, {"quantity": "reaction energy with all the products on the surface, from the reactants apart", "eV": {"r²SCAN+rVV10": -0.75, "HSE06-D3(BJ)": -0.77, "optB88-vdW": -0.7, "rev-vdW-DF2": -0.42}, "agreement": "The slab's 4 methods with dispersion agree on the sign, and span 0.35 eV, or 47% of r²SCAN+rVV10's value."}, {"quantity": "reaction energy with the by-product in the gas, from the reactants apart", "eV": {"r²SCAN+rVV10": -0.37, "HSE06-D3(BJ)": -0.5, "optB88-vdW": -0.38, "rev-vdW-DF2": -0.16}, "agreement": "The slab's 4 methods with dispersion agree on the sign, and span 0.34 eV, or 92% of r²SCAN+rVV10's value."}, {"quantity": "the same, with the product in its settled form", "eV": {"r²SCAN+rVV10": -0.55, "HSE06-D3(BJ)": -0.7, "optB88-vdW": -0.56, "rev-vdW-DF2": -0.34}, "agreement": "The slab's 4 methods with dispersion agree on the sign, and span 0.36 eV, or 65% of r²SCAN+rVV10's value."}, {"quantity": "desorption energy of the by-product, which includes the surface's relaxation afterwards, with no barrier searched for", "eV": {"r²SCAN+rVV10": 0.38, "HSE06-D3(BJ)": 0.27, "optB88-vdW": 0.32, "rev-vdW-DF2": 0.25}, "agreement": "The slab's 4 methods with dispersion agree on the sign, and span 0.13 eV, or 34% of r²SCAN+rVV10's value."}], "notes": ["Where two minima follow each other on the path, the saddle between them wasn't located. They can differ in conformation or in bonding."], "states": [{"state": "the path's start", "is": "a minimum", "energy_eV": -0.96, "lengths_Å": {"H115–Cl142": 2.24, "Hf121–O99": 3.92, "O99–H115": 0.97, "Hf121–Cl142": 2.43}, "bonded_neighbours_Å": {"O99": "H115 0.97, Cu83 1.84, Cu91 1.86", "H115": "O99 0.97", "Hf121": "Cl143 2.43, Cl142 2.43, 10 C at 2.46 to 2.53", "Cl142": "Hf121 2.43"}, "bader_charges_e": {"O99": -1.18, "H115": 0.57, "Hf121": 2.23, "Cl142": -0.68, "sum over the atoms from the gas": 0.01}, "gap_eV": {"r²SCAN+rVV10": 0.82, "HSE06-D3(BJ)": 1.87}, "dipole_e_Å": 0.95}, {"state": "saddle 1", "is": "a saddle", "energy_eV": -0.66, "lengths_Å": {"H115–Cl142": 2.4, "Hf121–O99": 2.83, "O99–H115": 0.97, "Hf121–Cl142": 2.48}, "angles_deg": {"O99–H115–Cl142": 111, "Hf121–Cl142–H115": 76, "H115–O99–Hf121": 90, "Cl142–Hf121–O99": 66}, "imaginary_wavenumber_per_cm": 34, "bonded_neighbours_Å": {"O99": "H115 0.97, Cu83 1.87, Cu91 1.89", "H115": "O99 0.97", "Hf121": "10 C at 2.46 to 2.56, Cl142 2.48, Cl143 2.50", "Cl142": "Hf121 2.48"}, "bader_charges_e": {"O99": -1.19, "H115": 0.56, "Hf121": 2.25, "Cl142": -0.69}, "gap_eV": {"r²SCAN+rVV10": 1.14, "HSE06-D3(BJ)": 2.38}, "dipole_e_Å": 0.58}, {"state": "intermediate 1", "is": "a minimum", "energy_eV": -1.27, "lengths_Å": {"H115–Cl142": 3.18, "Hf121–O99": 2.24, "O99–H115": 0.98, "Hf121–Cl142": 2.64}, "bonded_neighbours_Å": {"O99": "H115 0.98, Cu83 1.94, Cu91 1.94, Hf121 2.24", "H115": "O99 0.98", "Hf121": "O99 2.24, 10 C at 2.47 to 2.56, Cl142 2.64, Cl143 2.65", "Cl142": "Hf121 2.64"}, "bader_charges_e": {"O99": -1.23, "H115": 0.56, "Hf121": 2.29, "Cl142": -0.71}, "gap_eV": {"r²SCAN+rVV10": 1.13, "HSE06-D3(BJ)": 2.36}, "dipole_e_Å": 0.35}, {"state": "intermediate 2", "is": "a minimum", "energy_eV": -1.08, "lengths_Å": {"H115–Cl142": 2.0, "Hf121–O99": 2.04, "O99–H115": 1.0, "Hf121–Cl142": 3.94}, "other_bonds_since_the_reactants": "Cu83–O99 parted"}, {"state": "saddle 2", "is": "a saddle", "energy_eV": -0.64, "lengths_Å": {"H115–Cl142": 1.39, "Hf121–O99": 2.0, "O99–H115": 1.56, "Hf121–Cl142": 3.74}, "angles_deg": {"O99–H115–Cl142": 175, "Hf121–Cl142–H115": 34, "H115–O99–Hf121": 98, "Cl142–Hf121–O99": 52}, "imaginary_wavenumber_per_cm": 101, "bonded_neighbours_Å": {"O99": "Cu91 1.92, Cu83 1.94, Hf121 2.00", "H115": "Cl142 1.39", "Hf121": "O99 2.00, Cl143 2.47, 10 C at 2.48 to 2.56", "Cl142": "H115 1.39"}, "bader_charges_e": {"O99": -1.24, "H115": 0.42, "Hf121": 2.3, "Cl142": -0.5}, "gap_eV": {"r²SCAN+rVV10": 1.11, "HSE06-D3(BJ)": 2.31}, "dipole_e_Å": 0.37}, {"state": "the path's end", "is": "a minimum", "energy_eV": -0.75, "lengths_Å": {"H115–Cl142": 1.37, "Hf121–O99": 1.97, "O99–H115": 2.47, "Hf121–Cl142": 4.1}, "bonded_neighbours_Å": {"O99": "Cu83 1.83, Cu91 1.87, Hf121 1.97", "H115": "Cl142 1.37", "Hf121": "O99 1.97, 10 C at 2.48 to 2.56, Cl143 2.48", "Cl142": "H115 1.37"}, "bader_charges_e": {"O99": -1.21, "H115": 0.26, "Hf121": 2.31, "Cl142": -0.4}, "gap_eV": {"r²SCAN+rVV10": 1.15, "HSE06-D3(BJ)": 2.39}, "dipole_e_Å": 0.31}, {"state": "the surface after the step", "is": "a minimum", "lengths_Å": {"Hf121–O99": 1.95}, "bonded_neighbours_Å": {"O99": "Cu83 1.83, Cu91 1.87, Hf121 1.95", "Hf121": "O99 1.95, 10 C at 2.48 to 2.56, Cl143 2.49"}, "bader_charges_e": {"O99": -1.22, "Hf121": 2.32}, "gap_eV": {"r²SCAN+rVV10": 1.15, "HSE06-D3(BJ)": 2.39}, "band_edges_from_the_vacuum_eV": {"r²SCAN+rVV10": {"highest_filled": -3.8, "lowest_empty": -2.65}, "HSE06-D3(BJ)": {"highest_filled": -4.53, "lowest_empty": -2.13}}, "dipole_e_Å": 0.29}, {"state": "the leaving gas", "is": "a molecule of HCl", "lengths_Å": {"H115–Cl142": 1.28}, "bonded_neighbours_Å": {"H115": "Cl142 1.28", "Cl142": "H115 1.28"}, "bader_charges_e": {"H115": 0.29, "Cl142": -0.29}, "homo_lumo_gap_eV": {"r²SCAN+rVV10": 7.77, "HSE06-D3(BJ)": 8.29}}, {"state": "the settled product", "bonded_neighbours_Å": {"O99": "Cu83 1.82, Cu91 1.86, Hf121 1.95", "Hf121": "O99 1.95, 10 C at 2.48 to 2.56, Cl143 2.49"}, "bader_charges_e": {"O99": -1.22, "Hf121": 2.32}, "gap_eV": {"r²SCAN+rVV10": 1.16, "HSE06-D3(BJ)": 2.4}, "dipole_e_Å": 0.3}], "vibrations_at_its_top": {"method": "r²SCAN+rVV10, harmonic, with imaginary wavenumbers written as negative", "moving_atoms": "C10H12Cl2CuHfO2", "zero_point_energy_less_the_reactants_eV": -0.12, "wavenumbers_per_cm": [3612, 3247, 3244, 3242, 3233, 3229, 3221, 3216, 3210, 3197, 3183, 1515, 1480, 1466, 1464, 1463, 1398, 1395, 1393, 1390, 1290, 1278, 1154, 1152, 1093, 1088, 1084, 1076, 1048, 1037, 1033, 1031, 973, 938, 928, 925, 909, 865, 861, 860, 859, 849, 845, 836, 831, 825, 810, 800, 725, 706, 627, 625, 621, 616, 594, 518, 448, 326, 299, 288, 284, 272, 271, 260, 243, 240, 216, 192, 166, 162, 153, 132, 127, 119, 92, 83, 77, 68, 67, 61, 52, 42, 29, -93]}, "positions_Å": {"saddle 2": "Cu83 2.90 13.19 13.83; Cu91 2.98 10.77 14.10; O99 2.94 12.14 15.46; H115 3.08 13.62 15.94; Hf121 2.86 11.26 17.26; C122 4.80 10.40 18.67; C123 5.37 10.89 17.47; C124 5.17 12.28 17.43; C125 4.43 12.65 18.58; C126 4.24 11.48 19.37; H127 4.79 9.36 18.98; H128 5.89 10.30 16.73; H129 5.48 12.94 16.63; H130 4.12 13.65 18.84; H131 3.73 11.43 20.32; C132 0.56 10.38 17.92; C133 1.18 10.90 19.08; C134 1.32 12.30 18.90; C135 0.78 12.63 17.63; C136 0.32 11.44 17.03; H137 0.32 9.34 17.75; H138 1.49 10.33 19.94; H139 1.73 13.00 19.61; H140 0.71 13.62 17.20; H141 -0.16 11.37 16.06; Cl142 3.13 14.91 16.47; Cl143 2.94 8.89 16.53", "the surface after the step": "Cu83 2.96 13.32 14.01; Cu91 2.96 10.68 13.93; O99 2.95 11.99 15.27; Hf121 2.89 11.44 17.14; C122 4.82 10.79 18.69; C123 5.40 11.06 17.42; C124 5.21 12.42 17.13; C125 4.49 13.00 18.21; C126 4.29 11.99 19.19; H127 4.79 9.83 19.18; H128 5.88 10.34 16.78; H129 5.52 12.92 16.23; H130 4.21 14.04 18.30; H131 3.80 12.12 20.14; C132 0.52 10.73 17.76; C133 1.15 11.18 18.95; C134 1.38 12.56 18.82; C135 0.94 12.97 17.54; C136 0.39 11.83 16.90; H137 0.20 9.73 17.54; H138 1.40 10.56 19.80; H139 1.83 13.21 19.56; H140 0.95 13.97 17.15; H141 -0.06 11.82 15.91; Cl143 2.95 8.99 16.73"}}, {"sort": "scission of its Hf–Cl bond", "equation": "HfCp₂Cl₂ → Hf(C₅H₅)₂Cl* + Cl*", "reacting_bonds": {"where_the_path's_search_began": "with the molecule's Hf brought to an OH bonded to two Cu, and its Cl to a Cu atom bonded to two O, across the bond between those", "bonds_to_form": ["Hf121–O97", "Cl143–Cu89"], "bonds_to_break": ["Hf121–Cl143"], "bonds_free_to_break_or_stay": ["O97–Cu89"]}, "outcome": "One saddle was found on the path. The product has a lower form, which a learned potential found and DFT relaxed, and the way to it wasn't calculated. The reaction energy is that form's.", "values": [{"quantity": "barrier, from the bound molecule to the highest saddle", "eV": {"r²SCAN+rVV10": 0.28, "HSE06-D3(BJ)": 0.39, "optB88-vdW": 0.33, "rev-vdW-DF2": 0.33}, "agreement": "The slab's 4 methods with dispersion span 0.11 eV, or 39% of r²SCAN+rVV10's value."}, {"quantity": "energy of the highest saddle, from the reactants apart", "eV": {"r²SCAN+rVV10": -0.99, "HSE06-D3(BJ)": -1.06, "optB88-vdW": -0.86, "rev-vdW-DF2": -0.61}, "agreement": "The slab's 4 methods with dispersion agree on the sign, and span 0.45 eV, or 45% of r²SCAN+rVV10's value."}, {"quantity": "reaction energy with all the products on the surface, from the reactants apart", "eV": {"r²SCAN+rVV10": -1.17, "HSE06-D3(BJ)": -1.42, "optB88-vdW": -1.18, "rev-vdW-DF2": -0.92}, "agreement": "The slab's 4 methods with dispersion agree on the sign, and span 0.50 eV, or 43% of r²SCAN+rVV10's value."}], "states": [{"state": "the saddle", "is": "a saddle", "energy_eV": -0.99, "lengths_Å": {"Hf121–O97": 2.15, "Cl143–Cu89": 2.59, "Hf121–Cl143": 3.38, "O97–Cu89": 1.98}, "angles_deg": {"Cl143–Hf121–O97": 63, "Cu89–O97–Hf121": 133, "Hf121–Cl143–Cu89": 77, "O97–Cu89–Cl143": 83}, "imaginary_wavenumber_per_cm": 19, "bonded_neighbours_Å": {"Cu89": "O76 1.89, O97 1.98, Cl143 2.59", "O97": "H113 0.97, Cu89 1.98, Cu81 2.00, Hf121 2.15", "Hf121": "O97 2.15, 10 C at 2.47 to 2.53, Cl142 2.47", "Cl143": "Cu89 2.59"}, "bader_charges_e": {"Cu89": 0.62, "O97": -1.24, "Hf121": 2.3, "Cl143": -0.74, "sum over the atoms from the gas": -0.03}, "gap_eV": {"r²SCAN+rVV10": 1.07, "HSE06-D3(BJ)": 2.26}, "dipole_e_Å": 0.36}, {"state": "the settled product", "bonded_neighbours_Å": {"Cu89": "O76 1.84, Cl143 2.10, Cu83 2.60", "O97": "H113 0.98, Cu81 1.84, Hf121 2.04", "Hf121": "O97 2.04, Cl142 2.44, 10 C at 2.46 to 2.55", "Cl143": "Cu89 2.10"}, "bader_charges_e": {"Cu89": 0.54, "O97": -1.27, "Hf121": 2.31, "Cl143": -0.66}, "gap_eV": {"r²SCAN+rVV10": 1.13, "HSE06-D3(BJ)": 2.34}, "dipole_e_Å": 0.56}]}, {"sort": "exchange of its C₅H₅ with the face's O–H", "equation": "O–H* + HfCp₂Cl₂ → O–Hf(C₅H₅)Cl₂* + CpH", "reacting_bonds": {"where_the_path's_search_began": "at an OH bonded to two Cu, with that group's own hydrogen", "bonds_to_form": ["H115–C136", "Hf121–O99"], "bonds_to_break": ["O99–H115"], "bonds_free_to_break_or_stay": ["Hf121–C132", "Hf121–C133", "Hf121–C134", "Hf121–C135", "Hf121–C136"]}, "outcome": "One saddle was found on the path. The product has a lower form, which a learned potential found and DFT relaxed, and the way to it wasn't calculated.", "values": [{"quantity": "barrier, from the bound molecule to the highest saddle", "eV": {"r²SCAN+rVV10": 1.37, "HSE06-D3(BJ)": 1.54, "optB88-vdW": 1.32, "rev-vdW-DF2": 1.3}, "agreement": "The slab's 4 methods with dispersion span 0.24 eV, or 18% of r²SCAN+rVV10's value."}, {"quantity": "energy of the highest saddle, from the reactants apart", "eV": {"r²SCAN+rVV10": 0.09, "HSE06-D3(BJ)": 0.09, "optB88-vdW": 0.13, "rev-vdW-DF2": 0.36}, "agreement": "The slab's 4 methods with dispersion agree on the sign, and span 0.27 eV, about a value near zero."}, {"quantity": "reaction energy with all the products on the surface, from the reactants apart", "eV": {"r²SCAN+rVV10": -0.69, "HSE06-D3(BJ)": -0.75, "optB88-vdW": -0.76, "rev-vdW-DF2": -0.42}, "agreement": "The slab's 4 methods with dispersion agree on the sign, and span 0.34 eV, or 49% of r²SCAN+rVV10's value."}, {"quantity": "reaction energy with the by-product in the gas, from the reactants apart", "eV": {"r²SCAN+rVV10": -0.72, "HSE06-D3(BJ)": -0.9, "optB88-vdW": -0.82, "rev-vdW-DF2": -0.59}, "agreement": "The slab's 4 methods with dispersion agree on the sign, and span 0.31 eV, or 43% of r²SCAN+rVV10's value."}, {"quantity": "the same, with the product in its settled form", "eV": {"r²SCAN+rVV10": -0.94, "HSE06-D3(BJ)": -1.15, "optB88-vdW": -1.04, "rev-vdW-DF2": -0.81}, "agreement": "The slab's 4 methods with dispersion agree on the sign, and span 0.34 eV, or 36% of r²SCAN+rVV10's value."}], "states": [{"state": "the saddle", "is": "a saddle", "energy_eV": 0.09, "lengths_Å": {"H115–C136": 1.35, "Hf121–O99": 2.04, "O99–H115": 1.43, "Hf121–C132": 2.62, "Hf121–C133": 2.58, "Hf121–C134": 2.58, "Hf121–C135": 2.62, "Hf121–C136": 2.58}, "angles_deg": {"O99–H115–C136": 159, "Hf121–C136–H115": 56, "H115–O99–Hf121": 74, "C132–Hf121–O99": 91, "C133–Hf121–O99": 121, "C134–Hf121–O99": 121, "C135–Hf121–O99": 91, "C136–Hf121–O99": 71}, "imaginary_wavenumber_per_cm": 1207, "bonded_neighbours_Å": {"O99": "Cu83 1.88, Cu91 1.88, Hf121 2.04", "H115": "C136 1.35, Hf121 2.14", "Hf121": "O99 2.04, H115 2.14, 10 C at 2.49 to 2.62, Cl142 2.64, Cl143 2.64", "C132": "H137 1.08, C133 1.39, C136 1.46, Hf121 2.62", "C133": "H138 1.08, C132 1.39, C134 1.44, Hf121 2.58", "C134": "H139 1.08, C135 1.39, C133 1.44, Hf121 2.58", "C135": "H140 1.08, C134 1.39, C136 1.46, Hf121 2.62", "C136": "H141 1.10, H115 1.35, C135 1.46, C132 1.46, Hf121 2.58"}, "bader_charges_e": {"O99": -1.2, "H115": 0.33, "Hf121": 2.35, "C132": -0.1, "C133": -0.14, "C134": -0.15, "C135": -0.1, "C136": -0.27}, "gap_eV": {"r²SCAN+rVV10": 0.96, "HSE06-D3(BJ)": 2.02}, "dipole_e_Å": 0.64}, {"state": "the path's end", "is": "a minimum", "energy_eV": -0.69, "lengths_Å": {"H115–C136": 1.11, "Hf121–O99": 1.9, "O99–H115": 3.1, "Hf121–C132": 3.06, "Hf121–C133": 2.69, "Hf121–C134": 2.68, "Hf121–C135": 3.05, "Hf121–C136": 3.32}, "bonded_neighbours_Å": {"O99": "Cu83 1.86, Cu91 1.86, Hf121 1.90", "H115": "C136 1.11", "Hf121": "O99 1.90, C124 2.45, C123 2.45, C122 2.55, C125 2.55, C126 2.62, C134 2.68, C133 2.69, Cl143 2.62, Cl142 2.62", "C132": "H137 1.08, C133 1.36, C136 1.48", "C133": "H138 1.08, C132 1.36, C134 1.47, Hf121 2.69", "C134": "H139 1.08, C135 1.36, C133 1.47, Hf121 2.68", "C135": "H140 1.08, C134 1.36, C136 1.48", "C136": "H141 1.10, H115 1.11, C132 1.48, C135 1.48"}, "bader_charges_e": {"O99": -1.2, "H115": 0.07, "Hf121": 2.37, "C132": -0.04, "C133": -0.16, "C134": -0.16, "C135": -0.05, "C136": -0.05}, "gap_eV": {"r²SCAN+rVV10": 0.77, "HSE06-D3(BJ)": 1.78}, "dipole_e_Å": 0.54}, {"state": "the surface after the step", "is": "a minimum", "lengths_Å": {"Hf121–O99": 1.9}, "bonded_neighbours_Å": {"O99": "Cu91 1.83, Cu83 1.86, Hf121 1.90", "Hf121": "O99 1.90, Cl143 2.36, Cl142 2.41, C122 2.46, C123 2.48, C124 2.50, C126 2.51, C125 2.53"}, "bader_charges_e": {"O99": -1.22, "Hf121": 2.37}, "gap_eV": {"r²SCAN+rVV10": 1.15, "HSE06-D3(BJ)": 2.39}, "band_edges_from_the_vacuum_eV": {"r²SCAN+rVV10": {"highest_filled": -4.04, "lowest_empty": -2.88}, "HSE06-D3(BJ)": {"highest_filled": -4.74, "lowest_empty": -2.35}}, "dipole_e_Å": 0.11}, {"state": "the settled product", "bonded_neighbours_Å": {"O99": "Cu91 1.82, Cu83 1.85, Hf121 1.90", "Hf121": "O99 1.90, Cl143 2.37, Cl142 2.41, C122 2.46, C123 2.48, C126 2.48, C124 2.50, C125 2.51"}, "bader_charges_e": {"O99": -1.22, "Hf121": 2.37}, "gap_eV": {"r²SCAN+rVV10": 1.16, "HSE06-D3(BJ)": 2.4}, "dipole_e_Å": 0.11}]}], "rates": {"about": "Rates are by transition-state theory, from each named method's energies on r²SCAN+rVV10's structures, with a value for each temperature. The spread is the range of the methods' logarithms. rev-vdW-DF2 and optB88-vdW are close kin, so their agreement shows little. Gases are ideal, with their translation, rigid rotation, symmetry number and spin. Calculated vibrations are r²SCAN+rVV10's harmonic ones, of the whole molecule and of the surface's light atoms that it engages. A small imaginary one counts as real, and any under 50 cm⁻¹ is raised to that. Estimated vibrations come from a rule of ours, which turns a gas's rigid motions into soft vibrations and is fitted to calculated ones, so their prefactors are only typical ones. On 919 calculated states, most of them outside that fit, it misses the free energy's thermal part by 12% on average (about 13-fold in a rate at 280 °C), and by far more with bulky ligands, so it's shifted to match a like calculated state where there is one. Every site is taken to cover 0.2 nm², to match the calculated one, to ignore its neighbours and to trap each molecule that strikes it while it's empty. Desorption follows from that by detailed balance. “At once” marks a constant over kT/h, about 10¹³ s⁻¹, where this theory fails and no spread is given. A reaction's rate is how fast an unreacted site is converted for good, if that were its only reaction. A product can fall back until its by-product leaves, or until a further step uses it up, which is assumed to take a second. Only the time that a site spends unreacted is counted, so a rate can exceed that step's. The rate includes the wait for a molecule, so it can't exceed the collisions, and methods that all reach that limit may still differ on the barrier. Tunnelling, other conformers and a weakly bound molecule's free gliding are left out, so the spread isn't the whole error. These are single steps on an ideal face, and not rates of growth.", "celsius": [150, 250, 350, 450], "gas_pressure_Pa": 10, "log10_collisions_with_a_site_per_second": [4.1, 4.1, 4.0, 4.0], "the_whole_molecule": {"vibrations": "calculated", "entropy_of_adsorption_J_per_mol_K_at_250_C_and_1_bar": -204, "desorption": {"log10_prefactor_per_second_at_250_C": 18.5, "arrhenius_activation_energy_eV_at_250_C": {"r²SCAN+rVV10": 1.17, "rev-vdW-DF2": 0.83, "optB88-vdW": 1.09, "HSE06-D3(BJ)": 1.34}, "log10_rate_constant_per_second": {"r²SCAN+rVV10": [4.5, 7.2, 9.0, 10.3], "rev-vdW-DF2": [8.6, 10.5, 11.8, 12.7], "optB88-vdW": [5.5, 8.0, 9.7, 10.9], "HSE06-D3(BJ)": [2.5, 5.6, 7.6, 9.1], "spread": [6.1, 4.9, 4.2, 3.6]}}, "log10_share_of_sites_taken_if_it_did_not_react": {"r²SCAN+rVV10": [-0.6, -3.1, -5.0, -6.3], "rev-vdW-DF2": [-4.5, -6.4, -7.7, -8.7], "optB88-vdW": [-1.4, -4.0, -5.7, -6.9], "HSE06-D3(BJ)": [0.0, -1.5, -3.6, -5.1], "spread": [4.5, 4.9, 4.1, 3.6]}}, "reactions": [{"equation": "O–H* + HfCp₂Cl₂ → O–Hf(C₅H₅)₂Cl* + HCl", "vibrations": "calculated", "over_its_transition_state_from_the_bound_molecule": {"log10_prefactor_per_second_at_250_C": 12.8, "arrhenius_activation_energy_eV_at_250_C": {"r²SCAN+rVV10": 0.5, "rev-vdW-DF2": 0.49, "optB88-vdW": 0.49, "HSE06-D3(BJ)": 0.61}, "log10_rate_constant_per_second": {"r²SCAN+rVV10": [6.8, 8.0, 8.8, 9.3], "rev-vdW-DF2": [7.0, 8.1, 8.9, 9.4], "optB88-vdW": [7.0, 8.1, 8.9, 9.4], "HSE06-D3(BJ)": [5.5, 6.9, 7.8, 8.5], "spread": [1.5, 1.2, 1.1, 0.9]}}, "log10_reverse_rate_constant_per_second": {"r²SCAN+rVV10": [10.8, 11.0, 11.2, 11.3], "rev-vdW-DF2": [10.9, 11.1, 11.2, 11.3], "optB88-vdW": [10.6, 10.8, 11.0, 11.2], "HSE06-D3(BJ)": [11.2, 11.4, 11.5, 11.5], "spread": [0.6, 0.6, 0.5, 0.3]}, "desorption_of_its_by_product": {"log10_prefactor_per_second_at_250_C": 15.5, "arrhenius_activation_energy_eV_at_250_C": {"r²SCAN+rVV10": 0.34, "optB88-vdW": 0.27}, "log10_rate_constant_per_second": {"r²SCAN+rVV10": [11.4, 12.2, 12.7, 13.1], "rev-vdW-DF2": ["at once", "at once", "at once", "at once"], "optB88-vdW": [12.2, 12.8, "at once", "at once"], "HSE06-D3(BJ)": [12.8, "at once", "at once", "at once"]}}, "log10_chance_that_a_colliding_molecule_reacts_before_it_leaves": {"r²SCAN+rVV10": [0.0, -0.1, -0.5, -1.0], "rev-vdW-DF2": [-1.6, -2.4, -2.9, -3.2], "optB88-vdW": [0.0, -0.3, -0.9, -1.5], "HSE06-D3(BJ)": [0.0, 0.0, -0.2, -0.7], "spread": [1.6, 2.4, 2.7, 2.5]}, "log10_rate_per_site_per_second_if_it_were_the_only_reaction": {"r²SCAN+rVV10": [4.1, 4.0, 3.6, 3.0], "rev-vdW-DF2": [2.5, 1.7, 1.1, 0.8], "optB88-vdW": [4.1, 3.8, 3.1, 2.5], "HSE06-D3(BJ)": [4.1, 4.1, 3.8, 3.3], "spread": [1.6, 2.4, 2.7, 2.5]}}, {"equation": "HfCp₂Cl₂ → Hf(C₅H₅)₂Cl* + Cl*", "note": "By r²SCAN+rVV10 at 150 °C its product mostly falls back, so its rate rests on the assumed further step, and would be higher if that is quicker.", "vibrations": "calculated and estimated", "over_its_transition_state_from_the_bound_molecule": {"log10_prefactor_per_second_at_250_C": 12.8, "log10_rate_constant_per_second": {"r²SCAN+rVV10": [10.3, 10.8, 11.1, 11.4], "rev-vdW-DF2": [9.8, 10.4, 10.8, 11.0], "optB88-vdW": [9.8, 10.3, 10.7, 11.0], "HSE06-D3(BJ)": [9.1, 9.8, 10.3, 10.6], "spread": [1.2, 1.0, 0.8, 0.8]}}, "log10_rate_per_site_per_second_if_it_were_the_only_reaction": {"r²SCAN+rVV10": [-0.7, -3.3, -5.1, -6.5], "rev-vdW-DF2": [-3.5, -5.7, -7.2, -8.2], "optB88-vdW": [-0.4, -3.2, -5.1, -6.4], "HSE06-D3(BJ)": [0.8, -0.9, -3.2, -4.8], "spread": [4.3, 4.8, 4.0, 3.4]}}, {"equation": "O–H* + HfCp₂Cl₂ → O–Hf(C₅H₅)Cl₂* + CpH", "vibrations": "calculated and estimated", "over_its_transition_state_from_the_bound_molecule": {"log10_prefactor_per_second_at_250_C": 12.8, "log10_rate_constant_per_second": {"r²SCAN+rVV10": [-1.9, 0.9, 2.8, 4.2], "rev-vdW-DF2": [-1.1, 1.6, 3.4, 4.7], "optB88-vdW": [-1.4, 1.3, 3.2, 4.5], "HSE06-D3(BJ)": [-4.0, -0.8, 1.4, 3.0], "spread": [2.9, 2.4, 2.0, 1.7]}}, "log10_rate_per_site_per_second_if_it_were_the_only_reaction": {"r²SCAN+rVV10": [-2.5, -2.3, -2.2, -2.1], "rev-vdW-DF2": [-5.5, -4.9, -4.4, -4.0], "optB88-vdW": [-2.8, -2.6, -2.5, -2.4], "HSE06-D3(BJ)": [-4.0, -2.3, -2.2, -2.1], "spread": [3.0, 2.6, 2.2, 1.9]}}]}, "run_times": ["placing of the adsorbate's starts, by geometry alone: 6 s on 4 vCPUs (Intel Xeon).", "relaxations with a learned potential, and not DFT, 2 runs (143 atoms): 2 to 24 s each on one shared H100.", "anneals by molecular dynamics, and relaxations with a learned potential, and not DFT, 4 runs (132 to 143 atoms): 17 to 48 s each on one shared H100.", "search for poses with the learned potential PET-MAD-S 1.6.0 and D3 (143 atoms): 1,517 s on 16 vCPUs (Intel Xeon).", "r²SCAN+rVV10 relaxation, with the learned potential PET-MAD choosing the steps, 18 runs (120 to 143 atoms): 49 to 461 s each on 16 vCPUs (AMD EPYC, Intel Xeon).", "r²SCAN+rVV10 single point, with a search for lower electronic states, 25 runs (120 to 143 atoms): 107 to 838 s each on 16 vCPUs (AMD EPYC, Intel Xeon).", "r²SCAN+rVV10 relaxation of a molecule in the DFT code, with the learned potential PET-MAD choosing the steps (23 atoms): 36 s on 16 vCPUs (AMD EPYC).", "r²SCAN+rVV10 single point of a molecule in the DFT code, with a search for lower electronic states (23 atoms): 37 s on 16 vCPUs (AMD EPYC).", "search for the step's paths with the learned potential PET-MAD and D3(BJ), 3 runs (143 atoms): 4,227 to 4,841 s each on 32 vCPUs (AMD EPYC).", "first guesses at the step's saddles with the learned potential PET-MAD and D3(BJ), 3 runs (143 atoms): 404 to 453 s each on 16 vCPUs (AMD EPYC, Intel Xeon).", "searches for saddles and their ends with a learned potential, and not DFT, 9 runs (143 atoms): 32 to 243 s each on one shared H100.", "turning groups about their bonds, with no energies, 3 runs: 2 s each on 4 vCPUs (AMD EPYC).", "checks of the proposed structures with the learned potential PET-MAD and D3(BJ), 3 runs (143 atoms): 265 to 596 s each on 8 vCPUs (AMD EPYC).", "r²SCAN+rVV10 search for saddles and their ends in the DFT code, with the learned potential PET-MAD choosing the steps, 3 runs (143 atoms): 1,239 to 3,037 s each on 32 vCPUs (AMD EPYC, Intel Xeon).", "rev-vdW-DF2 single point, with a search for lower electronic states, 5 runs (120 to 143 atoms): 61 to 255 s each on 16 vCPUs (AMD EPYC, Intel Xeon).", "optB88-vdW single point, with a search for lower electronic states, 5 runs (120 to 143 atoms): 51 to 297 s each on 16 vCPUs (AMD EPYC, Intel Xeon).", "HSE06-D3(BJ) single point, with a search for lower electronic states, 3 runs (132 to 143 atoms): 678 to 833 s each on 16 vCPUs (AMD EPYC).", "rev-vdW-DF2 single point of a molecule in the DFT code, with a search for lower electronic states (23 atoms): 25 s on 16 vCPUs (AMD EPYC).", "optB88-vdW single point of a molecule in the DFT code, with a search for lower electronic states (23 atoms): 30 s on 16 vCPUs (AMD EPYC).", "HSE06-D3(BJ) single point of a molecule in the DFT code, with a search for lower electronic states (23 atoms): 10 s on one H200.", "HSE06-D3(BJ) single point, with a search for lower electronic states (120 atoms): 22 s on one H200.", "rev-vdW-DF2 single points on 3 structures in the DFT code, with a search for lower electronic states (143 atoms): 239 s on 16 vCPUs (AMD EPYC).", "optB88-vdW single points on 3 structures in the DFT code, with a search for lower electronic states (143 atoms): 234 s on 16 vCPUs (AMD EPYC).", "HSE06-D3(BJ) single points on 3 structures in the DFT code, with a search for lower electronic states (143 atoms): 87 s on one H100.", "r²SCAN+rVV10 relaxation of a molecule in the DFT code, with the learned potential PET-MAD choosing the steps, 2 runs (2 to 11 atoms): 25 to 41 s each on 8 vCPUs (AMD EPYC, Intel Xeon).", "r²SCAN+rVV10 single point of a molecule in the DFT code, with a search for lower electronic states, 2 runs (2 to 11 atoms): 93 to 122 s each on 8 vCPUs (Intel Xeon).", "HSE06-D3(BJ) single point, with a search for lower electronic states (141 atoms): 30 s on one H100.", "rev-vdW-DF2 single point of a molecule in the DFT code, with a search for lower electronic states, 2 runs (2 to 11 atoms): 13 to 23 s each on 8 vCPUs (AMD EPYC).", "optB88-vdW single point of a molecule in the DFT code, with a search for lower electronic states, 2 runs (2 to 11 atoms): 13 to 22 s each on 8 vCPUs (AMD EPYC).", "HSE06-D3(BJ) single point of a molecule in the DFT code, with a search for lower electronic states, 2 runs (2 to 11 atoms): 12 to 27 s each on 8 vCPUs (AMD EPYC).", "rev-vdW-DF2 single points on 6 structures in the DFT code, with a search for lower electronic states (143 atoms): 603 s on 16 vCPUs (AMD EPYC).", "optB88-vdW single points on 6 structures in the DFT code, with a search for lower electronic states (143 atoms): 519 s on 16 vCPUs (AMD EPYC).", "HSE06-D3(BJ) single points on 6 structures in the DFT code, with a search for lower electronic states (143 atoms): 170 s on one H100.", "rev-vdW-DF2 single points on 4 structures in the DFT code, with a search for lower electronic states (143 atoms): 749 s on 16 vCPUs (Intel Xeon).", "optB88-vdW single points on 4 structures in the DFT code, with a search for lower electronic states (143 atoms): 891 s on 16 vCPUs (Intel Xeon).", "HSE06-D3(BJ) single points on 4 structures in the DFT code, with a search for lower electronic states (143 atoms): 4,139 s on 16 vCPUs (Intel Xeon).", "r²SCAN+rVV10 force constants by finite differences in the DFT code, 18 runs (23 to 143 atoms): 488 to 3,227 s each on 16 vCPUs (AMD EPYC, Intel Xeon).", "r²SCAN+rVV10 force constants by finite differences in the DFT code (2 atoms): 72 s on 8 vCPUs (Intel Xeon)."]}